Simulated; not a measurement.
{"series": "Wet etching by peracetic acid, as an oxidant, with 3 further water molecules: Ge(SiH₃)–H, with H or F on the centre", "what_changes": "the number of F groups on the centre", "about": "These values are gathered from the members' own records, and the series may have further members that aren't given here. A pair of members is compared in the methods that have both. The methods disagree on it if two put it in opposite orders, each by more than any stated margin, and it's otherwise too close to tell if one is within that margin. Signs are counted likewise. A percentage is null where the mean size is within the margin. Agreement between methods doesn't show that they're right.", "quantities": [{"quantity": "the free-energy barrier at 25 °C, in kJ/mol, as the largest rise from the separate reactants, their complex or an intermediate", "methods_and_checks": ["Each cluster is a free molecule, whose name gives the bond that breaks after a dash, or as atoms 1 and 2 of its SMILES, and one step's rate isn't a film's etch rate. The functionals' values are def2-TZVPD single points by PySCF 2.15.1, in SMD water unless another continuum is named, on B3LYP-D4's structures, which a learned potential proposed, and with B3LYP-D4's vibrations. Any CCSD(T) is Psi4 1.11's DLPNO, with MP2's correction to the basis limit and ωB97M-V's solvation. The separate reactants are the cluster alone, and the etchant with its waters, each at 1 mol/L but for water, which is pure. Every method's barrier is along the path whose top is the lowest found by ωB97M-V, though it may start from a minimum beside that path, and every method's highest free energy is on that same path, which needn't be the lowest by the other methods. These calculations missed their check against measurements. ωB97M-V's barriers are 13 kJ/mol (17%) off on average for molecules in water, and order 49 of 53 clearly different pairs rightly, but its differences are about as far off as the measured ones are large. Against films' etch rates it's 27 kJ/mol (30%) off for Si, Ge and their compounds, and 44 (54%) too low for metals' oxides. It orders only 24 of 35 clear pairs of films rightly, and wrongly makes nitride faster than silica in dilute HF, and Ge slower than Si in H₂O₂.", "In our oxidations by peroxides, ωB97M-V is on average 14 kJ/mol (about 12% of the barrier) above CCSD(T) at 100 highest saddles whose O–O is over 1.7 Å, by up to 49, but on average level with it at 292 shorter ones. So a barrier with a long O–O is probably too high, and its choice between two mechanisms with unlike O–O lengths is unreliable.", "The products' complex is the lowest oxidised form that was found, which may lie further steps beyond the last saddle."], "members": [{"member": "GeH₂(SiH₃)–H", "note": "Oxidation in one step. Its record lists a doubt.", "ωB97M-V": 133.9, "PBE0-D3(BJ)": 105.1, "r²SCAN-D4": 71.0, "LC-ωPBE-D3(BJ)": 154.2, "ωB97M-V in C-PCM": 140.7}, {"member": "GeH(SiH₃)F–H", "note": "Oxidation in several steps. Its record lists a doubt.", "ωB97M-V": 130.1, "PBE0-D3(BJ)": 102.0, "r²SCAN-D4": 61.7, "LC-ωPBE-D3(BJ)": 153.5, "ωB97M-V in C-PCM": 133.0}, {"member": "Ge(SiH₃)F₂–H", "note": "Oxidation in several steps.", "ωB97M-V": 131.5, "LC-ωPBE-D3(BJ)": 151.8, "ωB97M-V in C-PCM": 137.3}]}, {"quantity": "the path's highest free energy above the separate reactants at 25 °C, in kJ/mol", "methods_and_checks": ["Each cluster is a free molecule, whose name gives the bond that breaks after a dash, or as atoms 1 and 2 of its SMILES, and one step's rate isn't a film's etch rate. The functionals' values are def2-TZVPD single points by PySCF 2.15.1, in SMD water unless another continuum is named, on B3LYP-D4's structures, which a learned potential proposed, and with B3LYP-D4's vibrations. Any CCSD(T) is Psi4 1.11's DLPNO, with MP2's correction to the basis limit and ωB97M-V's solvation. The separate reactants are the cluster alone, and the etchant with its waters, each at 1 mol/L but for water, which is pure. Every method's barrier is along the path whose top is the lowest found by ωB97M-V, though it may start from a minimum beside that path, and every method's highest free energy is on that same path, which needn't be the lowest by the other methods. These calculations missed their check against measurements. ωB97M-V's barriers are 13 kJ/mol (17%) off on average for molecules in water, and order 49 of 53 clearly different pairs rightly, but its differences are about as far off as the measured ones are large. Against films' etch rates it's 27 kJ/mol (30%) off for Si, Ge and their compounds, and 44 (54%) too low for metals' oxides. It orders only 24 of 35 clear pairs of films rightly, and wrongly makes nitride faster than silica in dilute HF, and Ge slower than Si in H₂O₂.", "In our oxidations by peroxides, ωB97M-V is on average 14 kJ/mol (about 12% of the barrier) above CCSD(T) at 100 highest saddles whose O–O is over 1.7 Å, by up to 49, but on average level with it at 292 shorter ones. So a barrier with a long O–O is probably too high, and its choice between two mechanisms with unlike O–O lengths is unreliable.", "The products' complex is the lowest oxidised form that was found, which may lie further steps beyond the last saddle."], "members": [{"member": "GeH₂(SiH₃)–H", "ωB97M-V": 133.9, "PBE0-D3(BJ)": 105.1, "r²SCAN-D4": 71.0, "LC-ωPBE-D3(BJ)": 154.2, "ωB97M-V in C-PCM": 140.7}, {"member": "GeH(SiH₃)F–H", "ωB97M-V": 130.1, "PBE0-D3(BJ)": 102.0, "r²SCAN-D4": 61.7, "LC-ωPBE-D3(BJ)": 153.5, "ωB97M-V in C-PCM": 133.0}, {"member": "Ge(SiH₃)F₂–H", "ωB97M-V": 131.5, "LC-ωPBE-D3(BJ)": 151.8, "ωB97M-V in C-PCM": 137.3}]}, {"quantity": "the free energy of the whole reaction with the neutral reagent, between separate molecules with no explicit water at 25 °C, in kJ/mol", "methods_and_checks": ["Each cluster is a free molecule, whose name gives the bond that breaks after a dash, or as atoms 1 and 2 of its SMILES, and one step's rate isn't a film's etch rate. The functionals' values are def2-TZVPD single points by PySCF 2.15.1, in SMD water unless another continuum is named, on B3LYP-D4's structures, which a learned potential proposed, and with B3LYP-D4's vibrations. Any CCSD(T) is Psi4 1.11's DLPNO, with MP2's correction to the basis limit and ωB97M-V's solvation. The separate reactants are the cluster alone, and the etchant with its waters, each at 1 mol/L but for water, which is pure.", "Against eight measured equilibria, ωB97M-V's net reactions are 28 kJ/mol (109%) too favourable for the four in which HF replaces a borate's OH, and 6 (47%) off on average for the rest."], "members": [{"member": "GeH₂(SiH₃)–H", "ωB97M-V": -354.8, "PBE0-D3(BJ)": -347.1, "r²SCAN-D4": -340.2, "LC-ωPBE-D3(BJ)": -356.3, "CCSD(T)": -361.1, "ωB97M-V in C-PCM": -346.0}, {"member": "GeH(SiH₃)F–H", "ωB97M-V": -381.0, "PBE0-D3(BJ)": -374.0, "r²SCAN-D4": -369.7, "LC-ωPBE-D3(BJ)": -382.5, "CCSD(T)": -388.6, "ωB97M-V in C-PCM": -374.1}, {"member": "Ge(SiH₃)F₂–H", "ωB97M-V": -385.2, "PBE0-D3(BJ)": -378.0, "r²SCAN-D4": -374.9, "LC-ωPBE-D3(BJ)": -386.3, "CCSD(T)": -394.0, "ωB97M-V in C-PCM": -380.6}], "agreement": {"margin": 4.0, "all methods": {"on_each_member's_sign": {"agree": 3, "disagree": 0}, "on_each_pair's_order": {"agree": 2, "disagree": 0, "too_close_to_tell": 1}}, "PBE0-D3(BJ) against ωB97M-V": {"on_each_member's_sign": {"agree": 3, "disagree": 0}, "on_each_pair's_order": {"agree": 2, "disagree": 0, "too_close_to_tell": 1}, "mean_difference": 7.3, "mean_absolute_difference_as_percent_of_the_mean_size": 2.0, "mean_absolute_difference_in_changes_between_members_as_percent_of_their_mean_size": 2.3}, "r²SCAN-D4 against ωB97M-V": {"on_each_member's_sign": {"agree": 3, "disagree": 0}, "on_each_pair's_order": {"agree": 3, "disagree": 0}, "mean_difference": 12.1, "mean_absolute_difference_as_percent_of_the_mean_size": 3.2, "mean_absolute_difference_in_changes_between_members_as_percent_of_their_mean_size": 14.1}, "LC-ωPBE-D3(BJ) against ωB97M-V": {"on_each_member's_sign": {"agree": 3, "disagree": 0}, "on_each_pair's_order": {"agree": 2, "disagree": 0, "too_close_to_tell": 1}, "mean_difference": -1.37, "mean_absolute_difference_as_percent_of_the_mean_size": 0.4, "mean_absolute_difference_in_changes_between_members_as_percent_of_their_mean_size": 1.3}, "CCSD(T) against ωB97M-V": {"on_each_member's_sign": {"agree": 3, "disagree": 0}, "on_each_pair's_order": {"agree": 3, "disagree": 0}, "mean_difference": -7.57, "mean_absolute_difference_as_percent_of_the_mean_size": 2.0, "mean_absolute_difference_in_changes_between_members_as_percent_of_their_mean_size": 8.2}, "ωB97M-V in C-PCM against ωB97M-V": {"on_each_member's_sign": {"agree": 3, "disagree": 0}, "on_each_pair's_order": {"agree": 3, "disagree": 0}, "mean_difference": 6.77, "mean_absolute_difference_as_percent_of_the_mean_size": 1.8, "mean_absolute_difference_in_changes_between_members_as_percent_of_their_mean_size": 13.8}}}]}